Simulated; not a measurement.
{"formula": "Ga3AlP4", "space_group": "P-43m", "property": "a dopant's or impurity's charge states, levels and formation energy", "of": {"defect": "Hf on Ga's site"}, "series": ["Guests on Ga's site in Ga3AlP4 (P-43m)", "Hf on Ga's site in different crystals"], "results": {"r²SCAN": {"method": {"name": "r²SCAN supercell at one k-point, searched from several starting structures in PBEsol, corrected for its size, and set against HSE06's band edges, with the energies of the states that are stable or nearly so from a larger supercell of 96 atoms", "program": "VASP 6.6.1 for the supercells and the alignment of the band edges, and our DFT code for the host's permittivities, gap in HSE06 and competing phases, with our own scripts for the search, the relaxations and the size correction", "known_error": "As it's run here, against 33 measured levels of 4d and 5d metals on a site (21 in Si or Ge), this method was 0.18 eV off on average, or 14% of the gap (35% at worst), and mostly too high, where guessing mid-gap is 26% off. Any that it didn't find in the gap (5) count as at its edge. That passed our mark. As it's run here, 16 levels of single donors were 0.12 eV from measured ones on average, or 39% of their mean depth. It gave no value for 4 more, which may be the harder ones. The tests of the method as it's run here weren't blind: the calculation, and our rules for which values count, were refined after results on those cases had been seen, though nothing was fitted to them. With earlier builds and no larger supercell, a blind test missed our pass mark on 20 donors, whose depths were 0.15 eV from measured ones on average (75% of the mean depth). Formation energies were checked only for 8 interstitial 3d metals in Si, and were 0.43 eV (16%) from measured ones on average, and mostly too low.", "formation_energies": "They are VASP's, all raised by 0.02 eV, which is our DFT code's difference from it on single points at a charge of +1, each with its own elements. That is because VASP's PAW files here are lighter."}, "values": {"host_band_gap_in_HSE06_eV": 2.29, "stable_charges": [1, 0], "further_charges_may_be_stable": true, "transition_levels": [{"charges": "+1/0", "rests_on": "the carrier's orbital in the distorted cell without it, which avoids self-interaction", "above_valence_band_eV": 1.55, "below_conduction_band_eV": 0.74, "kind": "electron localised at the defect"}], "formation_energy_with_fermi_level_at_valence_band_top_eV": {"+1": 1.23, "0": 2.78, "-1": 5.13, "-2": 7.9}, "formation_energy_with_fermi_level_in_mid_gap_eV": 2.37, "growth_for_these_energies": {"favours_the_defect": "most", "chemical_potentials_from_elements_at_0_K_eV": {"Hf": -1.82, "Ga": 0.0}, "in_equilibrium_with": ["solid GaP from the Materials Project", "solid HfP from the Materials Project"]}, "unpaired_electrons": {"+1": 0, "0": 1}, "capture_of_a_carrier": {"charge_before": 0, "captures": "hole", "zero_phonon_line_eV": 1.55, "relaxation_energy_eV": 0.09, "mean_phonon_energy_meV": null, "huang_rhys_factor": null, "classical_barrier_to_nonradiative_capture_eV": null, "emission_peak_if_radiative_eV": 1.46, "emission_width_at_300_K_eV": 0.16}}, "bader_charges": {"method": "Bader's partition of r²SCAN's density in our DFT code, on VASP's structures and spins, in units of e. They are usually much smaller than formal charges.", "by_the_cell's_charge": {"+1": {"guest": 1.94, "atom_that_it_replaces": 0.92, "nearest_neighbours": [{"element": "P", "count": 4, "mean_charge": -1.41, "in_the_perfect_crystal": -1.24}]}}}, "second_code": {"method": "Our DFT code repeated the stable states in r²SCAN as single points on VASP's structures and spins, with its own PAW files and its own energies of the elements. It then searched each for a lower electronic state, with the spin free and the atoms held. The structures, the band edges, any change in a larger supercell and any hydrogen-like estimate are taken from the first calculation, so those aren't checked. For a localised carrier only the closed shell at its structure was repeated, since its energy is taken from that.", "levels_above_valence_band": {"(+1/0)": {"VASP_eV": 1.55, "dft_eV": 1.55, "difference_as_percent_of_the_gap": 0.1}}, "formation_energy_from_the_elements_in_mid_gap": {"VASP_eV": 0.53, "dft_eV": 0.55, "difference_as_percent": 3.4}, "search_by_charge": {"+1": "It found no state more than 0.05 eV lower."}}}, "HSE06": {"method": {"name": "HSE06 supercell at one k-point, with the atoms relaxed from where r²SCAN left them after a search in PBEsol, and corrected for its size, with r²SCAN's changes of energy in a larger supercell of 96 atoms", "program": "Our DFT code, after the semilocal runs in VASP 6.6.1, with our own scripts for the search, the relaxations and the size correction", "known_error": "As it's run here, against 33 measured levels of 4d and 5d metals on a site (21 in Si or Ge), this method was 0.12 eV off on average, or 10% of the gap (32% at worst), and mostly too high, where guessing mid-gap is 26% off. Any that it didn't find in the gap (6) count as at its edge. That passed our mark. As it's run here, 19 levels of single donors were 0.10 eV from measured ones on average, or 32% of their mean depth. It gave no value for 1 more, which may be the harder ones. The tests of the method as it's run here weren't blind: the calculation, and our rules for which values count, were refined after results on those cases had been seen, though nothing was fitted to them. With an earlier build of VASP, no larger supercell and the atoms held, a blind test missed our pass mark on 20 donors, whose depths were 0.13 eV from measured ones on average (59% of the mean depth)."}, "values": {"host_band_gap_eV": 2.29, "stable_charges": [1, 0], "further_charges_may_be_stable": true, "transition_levels": [{"charges": "+1/0", "above_valence_band_eV": 1.61, "below_conduction_band_eV": 0.68}], "capture_of_a_carrier": {"charge_before": 0, "captures": "hole", "zero_phonon_line_eV": 1.61, "relaxation_energy_eV": 0.09, "mean_phonon_energy_meV": null, "huang_rhys_factor": null, "classical_barrier_to_nonradiative_capture_eV": null, "emission_peak_if_radiative_eV": 1.52, "emission_width_at_300_K_eV": 0.16}}}, "DD-RSH-CAM": {"method": {"name": "DD-RSH-CAM supercell at one k-point, with the atoms relaxed from where r²SCAN left them after a search in PBEsol, and corrected for its size, with r²SCAN's changes of energy in a larger supercell of 96 atoms", "program": "Our DFT code, after the semilocal runs in VASP 6.6.1, with our own scripts for the search, the relaxations and the size correction", "known_error": "As it's run here, against 31 measured levels of 4d and 5d metals on a site (21 in Si or Ge), this method was 0.17 eV off on average, or 13% of the gap (32% at worst), and mostly too high, where guessing mid-gap is 25% off. Any that it didn't find in the gap (6) count as at its edge. That passed our mark. It gave no value for 2 more. As it's run here, 20 levels of single donors were 0.15 eV from measured ones on average, or 50% of their mean depth, and mostly too deep. The tests of the method as it's run here weren't blind: the calculation, and our rules for which values count, were refined after results on those cases had been seen, though nothing was fitted to them. With an earlier build of VASP, no larger supercell and the atoms held, a blind test missed our pass mark on 17 donors, whose depths were 0.19 eV from measured ones on average (79% of the mean depth)."}, "values": {"host_band_gap_eV": 2.37, "stable_charges": [1, 0], "further_charges_may_be_stable": true, "transition_levels": [{"charges": "+1/0", "above_valence_band_eV": 1.7, "below_conduction_band_eV": 0.67}], "capture_of_a_carrier": {"charge_before": 0, "captures": "hole", "zero_phonon_line_eV": 1.7, "relaxation_energy_eV": 0.09, "mean_phonon_energy_meV": null, "huang_rhys_factor": null, "classical_barrier_to_nonradiative_capture_eV": null, "emission_peak_if_radiative_eV": 1.61, "emission_width_at_300_K_eV": 0.16}}}}, "agreement": "The functionals r²SCAN, HSE06 and DD-RSH-CAM agree that this defect can turn positive (a donor level), and that it is stable at a charge of +1 and 0. A level counts here however deep it is, and needn't dope the crystal. Further charges may be stable in each. The one level that can be compared is (+1/0): r²SCAN, HSE06 and DD-RSH-CAM put it 68%, 70% and 72% of the way up their gaps, and differ by 4% of the gap. These results aren't independent: the hybrids start from r²SCAN's structures and spins, or from each other's, and try no other charge, and r²SCAN takes HSE06's band edges.", "formation_energy_from_the_elements_in_mid_gap": {"about": "The guest comes from its element at 0 K, and any atom that it replaces returns to its own, so no compound limits their chemical potentials. The Fermi level is in the middle of HSE06's gap, and each method has its own lowest charge there. The elements have r²SCAN's structures and magnetic orders in each method, but for weak moments and moves worth under 0.05 eV, and any change that r²SCAN found in a larger supercell is added in each. Unless it's noted otherwise, the r²SCAN and rev-vdW-DF2 values are VASP's, shifted by our DFT code's difference from it on single points in r²SCAN. The HSE06 value comes from the same code and supercells as its levels, with no dispersion forces. The rev-vdW-DF2 value comes from single points in VASP on r²SCAN's structures and spins, at each charge within 0.5 eV of the lowest in r²SCAN. HSE06's and rev-vdW-DF2's formation energies haven't been checked against measurements. HSE06's value rests on elemental Hf, and a hybrid is poorly suited to a metal with partly filled d bands.", "r²SCAN": {"program": "VASP, shifted towards our DFT code", "charge": 1, "energy_eV": 0.55}, "HSE06": {"program": "our DFT code", "charge": 1, "energy_eV": 0.65, "by_charge_with_fermi_level_at_valence_band_top_eV": {"+1": -0.49, "0": 1.12}}, "rev-vdW-DF2": {"program": "VASP, shifted towards our DFT code", "charge": 1, "energy_eV": 0.78}, "agreement": {"on_the_sign": "they agree", "spread_eV": 0.23, "spread_as_percent_of_the_mean_size": 35}}, "explaining_quantities": {"about": "These are for the first supercell, and the charges that came out stable, except those whose energy is only an estimate. Each functional relaxes from the last one's structure, and stops once it's predicted to gain under 8 meV more (16 in r²SCAN, after its first step), so distances may be a few hundredths of an Å off its own minimum, or still the last one's. One k-point can split bonds that should be equal, by as much as 6% for a soft centre in a narrow gap, and so a splitting of that size doesn't show a real distortion. A guest's move off its site may be false too. Orbitals are Kohn–Sham ones at the supercell's one k-point, which misses the band edges, and count from that functional's own valence-band top with no correction for the cell's charge, so they aren't transition levels. The nearest atoms needn't all be bonded.", "host_band_edges_on_r²SCAN's_structure_with_the_mean_potentials_aligned": {"r²SCAN": {"valence_band_top_eV": 0.0, "conduction_band_bottom_eV": 1.89}, "HSE06": {"valence_band_top_eV": -0.26, "conduction_band_bottom_eV": 2.03}}, "host_static_permittivity_in_r²SCAN_principal_values": [10.9, 10.9, 10.9], "r²SCAN": {"moments_and_shares": "within VASP's atomic spheres", "nearest_atoms_of_the_replaced_atom_Å": {"P": [2.36, 2.36, 2.36, 2.36]}, "by_charge": {"+1": {"no_atom_moved_in_this_functional": true, "nearest_atoms_Å": {"P": [2.48, 2.48, 2.48, 2.48]}, "guest_off_its_site_Å": 0.03, "largest_move_of_a_host_atom_Å": 0.13, "the_cell's_moment_μB": 0, "highest_filled_orbital": {"eV": -0.72, "percent_on_the_guest": 4}, "lowest_empty_orbital": {"eV": 1.55, "percent_on_the_guest": 61}}, "0": {"nearest_atoms_Å": {"P": [2.5, 2.5, 2.5, 2.51]}, "guest_off_its_site_Å": 0.02, "largest_move_of_a_host_atom_Å": 0.15, "percent_of_the_trapped_carrier_on_the_guest": 64}}}, "HSE06": {"moments_and_shares": "Hirshfeld's and Voronoi's, in our DFT code", "nearest_atoms_of_the_replaced_atom_Å": {"P": [2.36, 2.36, 2.36, 2.36]}, "by_charge": {"+1": {"nearest_atoms_Å": {"P": [2.51, 2.51, 2.51, 2.51]}, "guest_off_its_site_Å": 0.02, "largest_move_of_a_host_atom_Å": 0.16, "the_cell's_moment_μB": 0, "highest_filled_orbital": {"eV": -0.75, "percent_on_the_guest": 2}, "lowest_empty_orbital": {"eV": 2.05, "percent_on_the_guest": 37}}, "0": {"no_atom_moved_in_this_functional": true, "nearest_atoms_Å": {"P": [2.5, 2.5, 2.5, 2.5]}, "guest_off_its_site_Å": 0.02, "largest_move_of_a_host_atom_Å": 0.15, "the_cell's_moment_μB": 1, "moment_on_the_guest_μB": 0.53, "highest_filled_orbital": {"eV": 1.56, "percent_on_the_guest": 45}, "lowest_empty_orbital": {"eV": 2.39, "percent_on_the_guest": 21}}}}, "DD-RSH-CAM": {"moments_and_shares": "Hirshfeld's and Voronoi's, in our DFT code", "nearest_atoms_of_the_replaced_atom_Å": {"P": [2.37, 2.37, 2.37, 2.37]}, "by_charge": {"+1": {"nearest_atoms_Å": {"P": [2.5, 2.5, 2.5, 2.5]}, "guest_off_its_site_Å": 0.02, "largest_move_of_a_host_atom_Å": 0.15, "the_cell's_moment_μB": 0, "highest_filled_orbital": {"eV": -0.74, "percent_on_the_guest": 2}, "lowest_empty_orbital": {"eV": 2.19, "percent_on_the_guest": 36}}, "0": {"nearest_atoms_Å": {"P": [2.49, 2.49, 2.49, 2.5]}, "guest_off_its_site_Å": 0.02, "largest_move_of_a_host_atom_Å": 0.14, "the_cell's_moment_μB": 1, "moment_on_the_guest_μB": 0.52, "highest_filled_orbital": {"eV": 1.58, "percent_on_the_guest": 44}, "lowest_empty_orbital": {"eV": 2.51, "percent_on_the_guest": 21}}}}}, "structure": {"host": {"relaxed_in": "r²SCAN", "relaxed_by": "our DFT code", "cell": {"a": 5.459}, "sites": [["Ga", "3c", 0, 0.5, 0.5], ["Al", "1a", 0, 0, 0], ["P", "4e", 0.25, 0.25, 0.25]], "starting_structure": "an ordered model of a disordered alloy, made by putting other elements into a structure from the Materials Project or the Crystallography Open Database and relaxing it with the learned potential PET-OMat"}, "defect_in_r²SCAN": {"supercell_vectors_Å": [[-5.459, -5.459, 5.459], [-5.459, 5.459, 5.459], [-5.459, 0.0, -10.919]], "the_16_nearest_atoms_from_the_guest_by_charge_Å": {"+1": [["P", 1.45, 1.41, 1.43], ["P", -1.44, 1.41, -1.45], ["P", -1.42, -1.46, 1.41], ["P", 1.42, -1.45, -1.42], ["Al", 0.0, 2.74, 2.75], ["Ga", -2.76, 0.0, 2.75], ["Al", 0.01, 2.74, -2.77], ["Ga", -2.77, 2.75, 0.01], ["Al", 0.03, -2.78, 2.74], ["Ga", 2.78, 2.75, -0.03], ["Ga", 2.77, 0.0, -2.77], ["Ga", 2.78, -0.05, 2.76], ["Al", -0.02, -2.78, -2.76], ["Ga", -2.77, -0.05, -2.78], ["Ga", -2.76, -2.8, -0.04], ["Ga", 2.77, -2.79, 0.02]], "0": [["P", 1.46, 1.43, 1.43], ["P", -1.45, 1.43, -1.44], ["P", 1.43, -1.46, -1.43], ["P", -1.44, -1.47, 1.43], ["Al", 0.01, 2.75, 2.74], ["Al", 0.0, 2.74, -2.75], ["Ga", -2.77, -0.02, 2.75], ["Al", 0.02, -2.77, 2.74], ["Ga", 2.76, -0.02, -2.75], ["Al", -0.02, -2.77, -2.75], ["Ga", 2.78, -0.02, 2.75], ["Ga", -2.77, -0.02, -2.76], ["Ga", -2.78, 2.75, -0.01], ["Ga", 2.79, 2.75, 0.0], ["Ga", 2.77, -2.79, -0.02], ["Ga", -2.77, -2.8, 0.01]]}}}, "notes": {"on all the methods": ["Charges from +1 to −3 were calculated, in a supercell of 48 atoms whose images lie 9.5 Å apart. There, at one mean-value k-point, away from Γ, VASP relaxed 36 defect structures with PBEsol, and then, with r²SCAN, the best at each charge that the defect held. A relaxation stops, often at its first step in the second functional, once it is predicted to gain under 4 meV more in the first or 8 meV in the second (16 after its first step), and that gain is counted. One that runs out of steps may have up to 50 meV left. The size correction (after Kumagai and Oba) uses a static permittivity of 10.9. Of the structures in PBEsol, 16 began from random distortions, at charges of +1, 0, −1 and −2. Where PBEsol left other forms near the best there, the lowest few were relaxed in r²SCAN too. That stage found no clearly lower state that is counted.", "Only the nearest neighbours are listed, so longer bonds may be left out.", "Every value leaves out spin–orbit coupling, which in r²SCAN narrows the host's gap by 0.02 eV (1%). It is strong in the 5d shell of Hf, so any level or spin that involves that shell is less sure.", "The host was relaxed with its symmetry kept. On a coarser k-mesh that both codes took, VASP's gap with the supercell's PAW files differs from our DFT code's in HSE06 by +0.000 eV (+0.0%), and in DD-RSH-CAM by +0.007 eV (+0.3%).", "DD-RSH-CAM's share of exact exchange comes from the electronic permittivity in r²SCAN, and wasn't made self-consistent. Fitted to the screening in the random-phase approximation on r²SCAN's bands, its inverse range is 1.25 Å⁻¹.", "The search can still miss a lower structure. In 91 settled defects of a random sample, twelve further random starting structures at each charge that they held lowered the least energy at some Fermi level by over 0.1 eV in 11, in r²SCAN's first supercell. The median of those falls was 0.4 eV (17% of the gap), and the largest 1.9 eV. Counting unstable charges too, 27 of 424 states fell by over 0.1 eV. This record's values include no such further random structures.", "To scale any error here, 0.1 eV is 4.4% of this crystal's gap in HSE06. The tests and other runs of ours that the methods' notes cite mostly used earlier builds of the programs."], "on r²SCAN": ["Aligned by the mean electrostatic potential, HSE06's valence-band top lies 0.26 eV below r²SCAN's, and its conduction-band bottom 0.14 eV above r²SCAN's, whose gap is 1.89 eV with the supercell's settings. Unless it is said below, a deep level stays put while those edges move, so its depth changes by that edge's shift.", "With r²SCAN, VASP also relaxed the states that are stable or nearly so in a larger supercell, of 96 atoms whose images lie 13.4 Å apart, and corrected them likewise. That changed their energies by −0.01 eV at +1, −0.03 eV at 0, −0.05 eV at 0 with the electron trapped and 0.00 eV at −1. The results include those changes, while the structures and the relaxation that follows a capture are the first cell's. Any other charge takes the change of the nearest one that was repeated without a trapped carrier. Counting from the valence-band top, the first cell alone gave (+1/0) at 1.59 eV.", "At the level (+1/0) the electron is localised on a single Hf (one with 4 P neighbours). Its energy is taken from the orbital that it fills, in the distorted cell with that orbital empty, since r²SCAN would spread it out, and moves with the conduction-band bottom from r²SCAN to HSE06. It isn't known whether the defect can turn negative, since no starting structure put a second electron into the first one's distortion.", "At a charge of +1, it has 4 P at 2.48 Å, where Ga had 4 P at 2.36 Å. At a charge of 0 the defect has the localised electron. 64% of its orbital is on one Hf. The Hf's 4 bonds to P, of 2.48 Å, lengthen by 0.02 Å.", "These energies put the crystal 3 meV per atom above its competing phases of other formulas, which is within the functional's error, so it is taken as level with them, which narrows the chemical potentials' range or fixes them.", "At a charge of 0 the defect can capture a hole from the valence-band top, which frees 1.55 eV. The atoms then move, by 1.0 amu^½ Å in mass-weighted distance, and give 0.09 eV to phonons, so the emission peaks at 1.46 eV. Of that relaxation, 0.04 eV is the correction for the cell's size, mostly for the ions' polarisation beyond it. The motion and its forces are only those within the cell. They relax too little within the cell for the phonons' energy to be told from noise, but by a classical estimate the band is 0.16 eV wide at half its height at 300 K. As it came, that energy is 33 meV, for a Huang–Rhys factor of 2.7, which is only for information. The two states' parabolas cross 5.8 eV up, which is the classical barrier to capture without light. Any error in HSE06's gap passes into these energies. This isn't the light of a transition within Hf's own d or f shells, which wasn't calculated. With so little relaxation the barrier can't be told from noise either. In our tests of an earlier version of this method in GaN, emission peaks were 0.15 to 0.9 eV too low, or 4 to 26% of its gap.", "Where Hf has a partly filled d or f shell, its levels are less sure, since r²SCAN misplaces such a shell.", "With the Fermi level at the valence-band top, the formation energy is 10.90 eV at a charge of −3. By these runs that charge is never stable, and in a larger cell the defect may not keep it.", "At a charge of −2, where it isn't stable, the last carriers may be the band's own, which only so small a cell holds near the defect.", "The chemical potentials rest on energies at 0 K in r²SCAN, by our DFT code, of the elements, the host and any competing phases, each relaxed within its symmetry and searched for lower magnetic states in small cells. Those phases were picked from lists of known and predicted crystals by earlier calculations and learned potentials' estimates, so one may have been missed. Unmeasured cells that seem to be only the host with a little of the guest weren't counted.", "The formation energy depends only on the difference between the two chemical potentials, and other pairs may give the same."], "on HSE06": ["Our DFT code then relaxed the perfect cell and six of the defect's structures in HSE06, on the same lattice. The perfect cell's atoms hardly moved. The valence-band top and the gap of 2.29 eV are HSE06's by our DFT code for the crystal's own cell, whose atoms were relaxed likewise, but on a k-mesh and with its symmetry kept. That hardly changed the gap.", "At each structure's end our DFT code searched for a lower electronic state, with the net spin free. The atoms were held in that search, so it can miss a state that is lower only once they have moved. For the states that count it found none more than 0.03 eV lower.", "With r²SCAN, VASP also relaxed the states that are stable or nearly so in a larger supercell, of 96 atoms whose images lie 13.4 Å apart, and corrected them likewise. That changed their energies by −0.01 eV at +1, −0.05 eV at 0 and 0.00 eV at −1. HSE06 wasn't run in that cell, and its energies at those charges are given the same changes. Any other charge takes the change of the nearest one that was repeated without a trapped carrier. Where its own electron is spread and not trapped, that state takes the change of the one without it.", "As the Fermi level rises through the gap, the defect's charge goes from +1 to 0. (+1/0) lies 1.61 eV above the valence-band top and 0.68 eV below the conduction-band bottom. No negative state was found to be stable in the gap (but no starting structure put a second electron into the first one's distortion).", "Counting from the valence-band top, the study from r²SCAN's energies, in the same gap, has (+1/0) at 1.55 eV. That study's energy at a charge of 0 isn't plain r²SCAN's, whose self-interaction tends to spread a carrier. The trapped electron's energy is taken from its orbital, as calculated in the same structure without that carrier.", "At a charge of +1, it has 4 P at 2.51 Å, where Ga had 4 P at 2.36 Å. At a charge of 0, with one unpaired electron and 53% of the atoms' spin on one Hf, it has 4 P at 2.50 Å, where Ga had 4 P at 2.36 Å.", "The defect's own relaxation in HSE06 gained 0.01 eV at +1, 0.00 eV at 0, 0.00 eV at −1, 0.01 eV at −2 and 0.00 eV at −3. With self-interaction taken out, the study in r²SCAN traps an electron 0.74 eV from the conduction-band bottom, at a charge of 0. Methods can differ by half an eV or more on such a carrier, even on one structure.", "At a charge of 0 the defect can capture a hole from the valence-band top, which frees 1.61 eV. The atoms then move, by 1.0 amu^½ Å in mass-weighted distance, and give 0.09 eV to phonons, so the emission peaks at 1.52 eV. Of that relaxation, 0.04 eV is the correction for the cell's size, mostly for the ions' polarisation beyond it. The motion and its forces are only those within the cell. They relax too little within the cell for the phonons' energy to be told from noise, but by a classical estimate the band is 0.16 eV wide at half its height at 300 K. As it came, that energy is 37 meV, for a Huang–Rhys factor of 2.4, which is only for information. The two states' parabolas cross 6.7 eV up, which is the classical barrier to capture without light. Any error in HSE06's gap passes into these energies. This isn't the light of a transition within Hf's own d or f shells, which wasn't calculated. With so little relaxation the barrier can't be told from noise either. This hybrid's light, as it's calculated here, wasn't checked against measurement.", "Where Hf has a partly filled d or f shell, its levels are less sure, since its starting structures and spins come from semilocal functionals, and a hybrid too can misplace such a shell."], "on DD-RSH-CAM": ["Our DFT code then relaxed the perfect cell and six of the defect's structures in DD-RSH-CAM, on the same lattice. The perfect cell's atoms moved by up to 0.01 Å, which gained 0.01 eV, and the defect's structures were given the same moves beforehand. The valence-band top and the gap of 2.38 eV are DD-RSH-CAM's by our DFT code for the crystal's own cell, whose atoms were relaxed likewise, but on a k-mesh and with its symmetry kept. That widened the gap by 0.01 eV. DD-RSH-CAM's share of exact exchange falls from 100% at short range to 11% at long range, which is the inverse of the crystal's electronic permittivity, and is half way between at 0.4 Å.", "At each structure's end our DFT code searched for a lower electronic state, with the net spin free. The atoms were held in that search, so it can miss a state that is lower only once they have moved. For the states that count it found none more than 0.03 eV lower.", "With r²SCAN, VASP also relaxed the states that are stable or nearly so in a larger supercell, of 96 atoms whose images lie 13.4 Å apart, and corrected them likewise. That changed their energies by −0.01 eV at +1, −0.05 eV at 0 and 0.00 eV at −1. DD-RSH-CAM wasn't run in that cell, and its energies at those charges are given the same changes. Any other charge takes the change of the nearest one that was repeated without a trapped carrier. Where its own electron is spread and not trapped, that state takes the change of the one without it.", "As the Fermi level rises through the gap, the defect's charge goes from +1 to 0. (+1/0) lies 1.70 eV above the valence-band top and 0.67 eV below the conduction-band bottom. No negative state was found to be stable in the gap (but no starting structure put a second electron into the first one's distortion).", "Counting from the valence-band top, the study from r²SCAN's energies, in HSE06's gap of 2.3 eV, has (+1/0) at 1.55 eV. That puts (+1/0) 0.74 eV below HSE06's conduction-band bottom. That study's energy at a charge of 0 isn't plain r²SCAN's, whose self-interaction tends to spread a carrier. The trapped electron's energy is taken from its orbital, as calculated in the same structure without that carrier.", "At a charge of +1, it has 4 P at 2.50 Å, where Ga had 4 P at 2.37 Å. At a charge of 0, with one unpaired electron and 52% of the atoms' spin on one Hf, it has 4 P at 2.49 Å, where Ga had 4 P at 2.37 Å.", "The defect's own relaxation in DD-RSH-CAM gained 0.01 eV at +1, 0.00 eV at 0, 0.01 eV at −1, 0.01 eV at −2 and 0.01 eV at −3. With self-interaction taken out, the study in r²SCAN traps an electron 0.74 eV from the conduction-band bottom, at a charge of 0. Methods can differ by half an eV or more on such a carrier, even on one structure.", "At a charge of 0 the defect can capture a hole from the valence-band top, which frees 1.70 eV. The atoms then move, by 1.1 amu^½ Å in mass-weighted distance, and give 0.09 eV to phonons, so the emission peaks at 1.61 eV. Of that relaxation, 0.04 eV is the correction for the cell's size, mostly for the ions' polarisation beyond it. The motion and its forces are only those within the cell. They relax too little within the cell for the phonons' energy to be told from noise, but by a classical estimate the band is 0.16 eV wide at half its height at 300 K. As it came, that energy is 34 meV, for a Huang–Rhys factor of 2.7, which is only for information. The two states' parabolas cross 7.1 eV up, which is the classical barrier to capture without light. Any error in DD-RSH-CAM's gap passes into these energies. This isn't the light of a transition within Hf's own d or f shells, which wasn't calculated. With so little relaxation the barrier can't be told from noise either. This hybrid's light, as it's calculated here, wasn't checked against measurement.", "Where Hf has a partly filled d or f shell, its levels are less sure, since its starting structures and spins come from semilocal functionals, and a hybrid too can misplace such a shell."]}, "run_times": ["HSE06 single point, with a search for lower states, in our DFT code, 2 runs (48 atoms): 39 to 96 s each on 8 vCPUs (AMD EPYC).", "HSE06 relaxation, with a search for lower states, in our DFT code, 7 runs (48 atoms): 35 to 779 s each on 8 vCPUs (AMD EPYC, Intel Xeon).", "HSE06 band edges of the host in our DFT code (8 atoms): 6 s on 16 vCPUs (AMD EPYC).", "HSE06 relaxation of the host's own cell in our DFT code (8 atoms): 9 s on 8 vCPUs (AMD EPYC).", "HSE06 band edges of the host in our DFT code (8 atoms): 7 s on 8 vCPUs (AMD EPYC).", "DD-RSH-CAM single point, with a search for lower states, in our DFT code, 2 runs (48 atoms): 51 to 88 s each on 8 vCPUs (AMD EPYC).", "DD-RSH-CAM relaxation, with a search for lower states, in our DFT code, 7 runs (48 atoms): 55 to 385 s each on 8 vCPUs (AMD EPYC, Intel Xeon).", "DD-RSH-CAM band edges of the host in our DFT code (8 atoms): 7 s on 16 vCPUs (AMD EPYC).", "DD-RSH-CAM relaxation of the host's own cell in our DFT code (8 atoms): 35 s on 8 vCPUs (Intel Xeon).", "DD-RSH-CAM band edges of the host in our DFT code (8 atoms): 15 s on 8 vCPUs (AMD EPYC).", "HSE06 single point of a reference in our DFT code, 2 runs (2 to 4 atoms): 21 to 23 s each on 8 vCPUs (AMD EPYC).", "r²SCAN single point, with a search for lower states, in our DFT code, 3 runs (48 atoms): 33 to 64 s each on 8 vCPUs (AMD EPYC, Intel Xeon).", "r²SCAN single point of a reference in our DFT code, 2 runs (2 to 4 atoms): 5 to 6 s each on 8 vCPUs (AMD EPYC)."]}